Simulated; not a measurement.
{"formula": "AuSnGeAs", "space_group": "R3m", "property": "Mössbauer parameters", "of": {"nucleus": "119Sn"}, "method": {"name": "r²SCAN+rVV10", "program": "dft", "known_error": "In our tests its isomer shifts missed 27 measured ones by 0.12 mm/s on average, and its splittings were typically a quarter off, and too large for tin(II)."}, "notes": ["The parameters are for atoms at rest. Velocities are for the γ ray of 23.87 keV. The splitting has the sign of eQVzz, for the excited level's tabulated quadrupole moment Q of −132 mb (Stone, IAEA, INDC(NDS)-0833, 2021).", "The isomer shift is against CaSnO₃ or SnO₂, from the density at the nucleus by a straight line that is fitted to the measured shifts of 27 sites. How well it ranks similar crystals hasn't been tested.", "Spin–orbit coupling is left out, which can move the gradients at and beside Au and Sn. In our tests it moved some heavy elements' by next to nothing, and Bi's in Bi₂Se₃ by over half."], "values": {"sites": {"Sn": {"isomer_shift_mm_per_s": 2.48, "quadrupole_splitting_mm_per_s": -0.31, "Vzz_1e21_V_per_m2": 3.69, "asymmetry": 0, "Vzz_axis": "along c (towards a neighbouring As)"}}}, "structure": {"cell": {"a": 3.855, "c": 23.494}, "sites": [["Au", "3a", 0, 0, 0], ["Sn", "3a", 0, 0, 0.3967], ["Ge", "3a", 0, 0, 0.8955], ["As", "3a", 0, 0, 0.5139]], "relaxed_in": "r²SCAN+rVV10", "starting_structure": "a calculated one from the Alexandria database"}, "ground_state": {"method": "r²SCAN+rVV10", "program": "dft", "energy_above_hull_meV_per_atom": 126, "magnetic_order": "none"}, "notes_on_the_results": {"notes": ["By Löwdin's projections, Sn's valence shell holds 1.70 s and 2.48 p electrons, of which the p orbital along the axis of Vzz holds 0.78 electrons, and the two across it 0.85 each on average. These counts move charge from anions to cations, so they compare only between sites with like neighbours, and to about 0.03 electron. In our tests an imbalance of under 0.2 electron followed the gradient poorly. In a few test crystals an s electron was worth about +3.6 mm/s of shift, and a p electron −0.4.", "The remaining notes are on the crystal's structure and ground state.", "The crystal's relaxation began in space group Cm with 4 atoms in the primitive cell, and ended within 0.03 Å of the higher symmetry of space group R3m."]}, "run_times": {"this_property": ["r²SCAN+rVV10 single point with electric field gradients, 2 runs (4 atoms): 27 s (3,888 k-points) and 80 s (10,933 k-points) on 16 vCPUs (AMD EPYC).", "r²SCAN+rVV10 single point (4 atoms, 2,268 k-points): 26 s on 16 vCPUs (AMD EPYC).", "Together these used 35 vCPU-minutes."]}}